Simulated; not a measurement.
{"formula": "PuSbO4(OH)2", "space_group": "P-1", "property": "refractive index and optical absorption", "method": {"name": "r²SCAN by independent particles, moved to HSE06's gap, without excitons, local fields, phonons or spin–orbit coupling", "program": "dft", "known_error": "We have no test on magnets, and in our tests on 54 other crystals with direct gaps over 1.2 eV, it missed the refractive index measured below the gap by 3% on average."}, "notes": ["Spin–orbit coupling, which is left out, splits a partly filled f shell, and may change the gap and this spectrum markedly.", "The onsets share the error of HSE06's gap. We have no test on such magnets, and in our tests on four magnetic dioxides of actinides HSE06 missed the measured gap by 0.3 eV on average.", "Coordinates of k are in the reciprocal axes of the conventional cell.", "The remaining notes are on the crystal's structure and ground state.", "A partly filled 5f shell has several states in r²SCAN, and a calculation can end in one that is up to 0.1 eV per atom above the lowest, with another gap and another ranking of the magnetic orders.", "r²SCAN puts the filled 5f levels of plutonium too high and the empty ones too low, so the real gap may be much wider than r²SCAN's, as it was by 1.5 to 2 eV in our tests of three dioxides.", "r²SCAN can choose the wrong magnetic order, or give one to a crystal that really has none."], "caution": "Some of these results are doubtful; see the notes after them.", "values": {"refractive_index_at_long_wavelengths": 2.06, "electronic_permittivity": 4.24, "refractive_index_at_589_nm": 2.14, "refractive_index_at_589_nm_by_polarisation": {"at 47° from b": 1.88, "at 13° from a": 2.23, "at 7° from c": 2.28}, "birefringence_at_long_wavelengths": 0.345, "birefringence_at_589_nm": 0.4, "abbe_number": null, "onset_of_direct_absorption_at_1_per_μm_eV": 2.78, "onset_above_band_gap_eV": 0.32, "onset_of_direct_absorption_at_10_per_μm_eV": 3.88, "direct_absorption_at_589_nm_per_μm": 0, "efficiency_of_an_ideal_solar_cell_0.5_μm_thick_by_direct_absorption_percent": 6.8}, "structure": {"cell": {"a": 4.934, "b": 5.047, "c": 5.655, "alpha": 63.77, "beta": 89.66, "gamma": 64.3}, "sites": [["Pu", "1a", 0, 0, 0], ["Sb", "1f", 0.5, 0, 0.5], ["O", "2i", 0.125, 0.1351, 0.2608], ["O", "2i", 0.2585, 0.1525, 0.738], ["O", "2i", 0.4401, 0.4699, 0.2656], ["H", "2i", 0.3725, 0.5136, 0.7132]], "relaxed_in": "r²SCAN", "starting_structure": "a calculated one from the Alexandria database"}, "ground_state": {"method": "r²SCAN", "program": "dft", "energy_above_hull_meV_per_atom": 50, "magnetic_order": "ferromagnetic"}, "notes_on_the_results": {"notes": ["Every transition is moved up by 1.55 eV, which makes the least direct gap 2.66 eV, as in HSE06. The band gap in HSE06 is 2.46 eV, and without phonons nothing is absorbed between the two.", "The transition across r²SCAN's least direct gap, at the zone-boundary point k = (0, 0, 0.5), is forbidden or nearly so: its Kane energy 2|p|²/m is under 0.01 eV. No transition at that point up to 3.0 eV higher has a mean Kane energy of 1 eV.", "The polarisations' onsets lie close together: their spread, from where one reaches 1 per μm to where all do, is 0.08 eV.", "Up to 10 eV, the mean ε₂, smoothed by 0.1 eV, has peaks of 0.79 at 3.2 eV and 4.4 at 6.5 eV.", "The mean index rises by 0.0861 from 656 to 486 nm, for an Abbe number of 13.2, which doesn't count, since the crystal absorbs at or near those wavelengths.", "Sunlight (AM1.5G) offers 6.7 mA/cm² above the band gap of 2.46 eV, of which a film 500 nm thick on a mirror, with no reflection at its front, absorbs 3.4 by direct transitions. With only the radiative loss of a perfect absorber with that gap, a film's efficiency would be 6.8%. That is as uncertain as the absorption near the edge.", "The shift exceeds the gap that it corrects, so the strength of the absorption near the edge is uncertain. Where that absorption is strong, the index is uncertain too, even at long wavelengths. In a magnet one shift for all transitions is crude, and those within an ion's own shell, which colour many such crystals, are missing. With Pu, spin–orbit coupling could lower the edge by anything from almost nothing to about 1.2 eV, and no value from this spectrum is corrected for that. If p, d or f levels of Pu and Sb form a band edge, spin–orbit coupling mixes them, which can brighten a weak or forbidden transition, though not one that parity forbids. r²SCAN misplaces the f levels of Pu, so the transitions from or to them are unreliable.", "The remaining notes are on the crystal's structure and ground state.", "The ground state's moments on plutonium are the spins alone, without the orbital moments that spin–orbit coupling brings. The real moments on plutonium, and their order, may be quite different, or they may vanish."]}, "run_times": {"this_property": ["HSE06 single point with band energies, 2 runs (10 atoms, 80 k-points, bands at 5 k-points, spin-polarised): 2.6 to 3.4 min each on 16 vCPUs (Intel Xeon).", "PBEsol+U single point, 2 runs (10 atoms, 3×3×3 k-mesh, spin-polarised): 7 to 11 s each on 4 vCPUs (Intel Xeon).", "PBEsol+U search for the lowest filling of the orbitals (10 atoms, 3×3×3 k-mesh, spin-polarised, light settings): 23 s on 4 vCPUs (Intel Xeon).", "r²SCAN single point with independent-particle optics, 2 runs (10 atoms, 8×8×8 k-mesh, spin-polarised): 81 s (1 k-point for the optics, 25 empty bands) and 5.6 min (39 empty bands, k·p interpolation between the k-points) on 16 vCPUs (Intel Xeon).", "Together these used 3.5 vCPU-hours."]}}